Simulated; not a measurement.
{"formula": "K5Li2NdF10", "space_group": "Pnma", "property": "electric field gradients and quadrupole couplings", "method": {"name": "r²SCAN", "program": "our DFT code", "known_error": "In our tests on 74 crystals, 83 quadrupole couplings of various elements lay typically 10% from the measured ones, and within 25% four times in five, though small ones can be far off."}, "notes": ["The gradients are for atoms at rest. Vzz is the tensor's principal value of largest size. A coupling is the size of eQVzz/h, for the isotope's tabulated quadrupole moment Q (Stone, IAEA, INDC(NDS)-0833, 2021). A site's number counts its element's sites in the structure's order.", "Any hyperfine field from the 4f moments of Nd is left out.", "The remaining notes are on the crystal's structure and ground state.", "Nd is calculated as trivalent, with its 4f electrons held in the core, so their moment and levels are left out. Its PAW file is pslibrary's, regenerated with an added f projector that was set by agreement with VASP.", "The gap in r²SCAN is usually too narrow, but the 4f levels that are left out, above all Pr's and Tb's, can really lie inside a wide gap, and make the real one narrower still."], "caution": "Some of these results are doubtful; see the notes after them.", "structure": {"cell": {"a": 20.467, "b": 7.755, "c": 6.868}, "sites": [["K", "4c", 0.139, 0.25, 0.0611], ["K", "8d", 0.0433, 0.5214, 0.7472], ["K", "8d", 0.217, 0.0263, 0.5733], ["Li", "4c", 0.0777, 0.25, 0.4697], ["Li", "4c", 0.326, 0.25, 0.34], ["Nd", "4c", 0.3927, 0.25, 0.7602], ["F", "4c", 0.1263, 0.25, 0.687], ["F", "4c", 0.2397, 0.25, 0.2911], ["F", "4c", 0.2795, 0.25, 0.8082], ["F", "4c", 0.3686, 0.25, 0.106], ["F", "4c", 0.4819, 0.25, 0.5406], ["F", "4c", 0.4914, 0.25, 0.9538], ["F", "8d", 0.09, 0.0418, 0.3435], ["F", "8d", 0.148, 0.5744, 0.9945]], "relaxed_in": "r²SCAN", "starting_structure": "a measured one from the Crystallography Open Database"}, "values": {"sites": {"K1": {"Vzz_1e21_V_per_m2": 3.51, "asymmetry": 0.22, "isotope": "39K", "quadrupole_coupling_size_MHz": 5.12, "highest_NQR_line_MHz": 2.58}, "K2": {"Vzz_1e21_V_per_m2": -1.01, "asymmetry": 0.52, "isotope": "39K", "quadrupole_coupling_size_MHz": 1.47, "highest_NQR_line_MHz": 0.765}, "K3": {"Vzz_1e21_V_per_m2": -1.62, "asymmetry": 0.5, "isotope": "39K", "quadrupole_coupling_size_MHz": 2.36, "highest_NQR_line_MHz": 1.23}, "Li1": {"Vzz_1e21_V_per_m2": 0.083, "asymmetry": 0.77, "Vzz_axis": "at 72° to its shortest bond (to F)", "isotope": "7Li", "quadrupole_coupling_size_MHz": 0.08, "highest_NQR_line_MHz": 0.044}, "Li2": {"Vzz_1e21_V_per_m2": -0.082, "asymmetry": 1.0, "isotope": "7Li", "quadrupole_coupling_size_MHz": 0.079, "highest_NQR_line_MHz": 0.046}, "Nd": {"Vzz_1e21_V_per_m2": null}, "F1": {"Vzz_1e21_V_per_m2": -0.2, "asymmetry": 0.49}, "F2": {"Vzz_1e21_V_per_m2": -0.62, "asymmetry": 0.65}, "F3": {"Vzz_1e21_V_per_m2": -2.31, "asymmetry": 0.24}, "F4": {"Vzz_1e21_V_per_m2": -2.61, "asymmetry": 1.0}, "F5": {"Vzz_1e21_V_per_m2": -1.92, "asymmetry": 0.59}, "F6": {"Vzz_1e21_V_per_m2": 2.69, "asymmetry": 0.36}, "F7": {"Vzz_1e21_V_per_m2": 2.17, "asymmetry": 0.98}, "F8": {"Vzz_1e21_V_per_m2": 1.94, "asymmetry": 0.39}}}, "ground_state": {"method": "r²SCAN", "program": "our DFT code", "energy_above_hull_meV_per_atom": 0, "magnetic_order_without_4f_moments": "none"}, "notes_on_the_results": {"notes": ["In 10²¹ V/m², Vzz comes out as −4.33 (asymmetry 0.61) at Nd. That isn't given as a value, since the 4f electrons are frozen as a round shell, which leaves out their own gradient.", "Where the asymmetry is near 1, Vzz's sign and axis say little."]}, "run_times": {"this_property": ["Our DFT code, r²SCAN single point with electric field gradients (72 atoms, 40 k-points): 53 s on 16 vCPUs (Intel Xeon)."]}}